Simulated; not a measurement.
{"formula": "La2CoPdN", "space_group": "P4/mmm", "property": "magnetic moments under pressure", "method": {"name": "r²SCAN, from cells of slightly less and more volume with the shape and atoms relaxed, at 0 K", "program": "dft", "known_error": "In our tests of r²SCAN on three strongly magnetic metals, the net moment's fall with pressure was within 12% of the measured one in two of them, but three times too small in YFe₂, and in 29 crystals whose d ln m/d ln V was 1 or more, another meta-GGA found no magnetic order in half, and typically differed by a factor of two in the rest."}, "notes": ["The remaining notes are on the crystal's structure and ground state.", "r²SCAN can give a metal moments that are too large, or that the real one lacks, and can choose the wrong order.", "r²SCAN puts the magnetic metals Cr, Fe and Co too low in energy beside many of their compounds, so this crystal's energy above the hull may be too high."], "values": {"log_moment_slope_with_log_volume": 1.42, "hydrostatic_bulk_modulus_GPa": 100}, "structure": {"cell": {"a": 5.211, "c": 3.652}, "sites": [["La", "2e", 0, 0.5, 0.5], ["Co", "1a", 0, 0, 0], ["Pd", "1c", 0.5, 0.5, 0], ["N", "1b", 0, 0, 0.5]], "relaxed_in": "r²SCAN", "starting_structure": "a calculated one from the Alexandria database"}, "ground_state": {"method": "r²SCAN", "program": "dft", "energy_above_hull_meV_per_atom": 106, "magnetic_order": "antiferromagnetic"}, "notes_on_the_results": {"notes": ["With 2% less and more volume (steps of 0.02 in ln V), and the shape and atoms relaxed, in the same magnetic order, the pressure changes by +2.09 and −1.93 GPa, which is a bulk modulus of 100 GPa. Each 1% of volume changes a by 0.38% and c by 0.25%.", "The integral of the spin density's size, which is 0.45 μB per atom, changes by −2.91% when squeezed and by +2.77% when stretched, so d ln m/d ln V is 1.42."]}, "run_times": {"this_property": ["r²SCAN relaxation in a fixed cell, 6 runs (10 atoms, 420 k-points, spin-polarised, 1 step): 17 to 41 s each on 16 vCPUs, summing to 2.7 min."]}}